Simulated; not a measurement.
{"formula": "Sr2PtCuIn4", "space_group": "Amm2", "property": "optical response and colour of a metal", "method": {"name": "r²SCAN", "program": "dft", "known_error": "In our tests on 21 metals, its reflectance near 633 nm missed the measured one by 4 percentage points in the median, but by 19 to 28 in copper, TiN and AuAl₂, and in an earlier test by 38 in VN."}, "notes": ["The spectrum is that of independent particles, without local fields or spin–orbit coupling. The free electrons' damping isn't calculated, but taken as 0.1 eV. The transitions between bands are smeared by 0.1 eV, and their lifetimes, which would smooth peaks and dips, are left out.", "A reflectance is a flat surface's at normal incidence, and the colour is that of its mirror reflection in daylight. They and ε are means over polarisations. The film is free-standing and has that mean ε, and the sunlight is AM1.5G. The sphere is far smaller than the wavelength, and a value for a range is a mean over photon energy.", "The lowest plasmon is taken as the first energy at which ε₁ rises through zero with an ε₂ under 2, or under 5 if that zero is sharp. The strongest peak of energy loss can lie far higher. Over 8 eV ε₁ often grazes zero, so the plasmon can be many eV wide, and another zero could have counted. Its energy hasn't been tested against measurement."], "structure": {"cell": {"a": 7.79, "b": 4.455, "c": 11.32}, "sites": [["Sr", "2a", 0, 0, 0], ["Sr", "2b", 0.5, 0, 0.1154], ["Pt", "2a", 0, 0, 0.2787], ["Cu", "2b", 0.5, 0, 0.8345], ["In", "4c", 0.1991, 0, 0.7148], ["In", "4c", 0.3079, 0, 0.4043]], "relaxed_in": "r²SCAN", "starting_structure": "a calculated one from the Open Quantum Materials Database"}, "values": {"unscreened_plasma_energy_of_free_electrons_eV": 4.27, "least_unscreened_plasma_energy_over_polarisations_eV": 3.67, "polarisation_of_plasmon_and_onset": "along a", "lowest_plasmon_eV": 11.1, "interband_onset_eV": null, "reflectance_percent": {"450 nm": 54, "550 nm": 54, "633 nm": 54, "650 nm": 54}, "permittivity_at_633_nm": {"ε1": -2.6, "ε2": 17}, "interband_ε2": {"0.5 eV": 46, "0.75 eV": 39, "1 eV": 31, "1.25 eV": 27, "1.5 eV": 20, "2 eV": 16, "3 eV": 12, "5 eV": 4.2}, "plasmonic_quality_−ε1/ε2_at_633_nm": 0.15, "colour_CIELAB": {"L*": 78, "a*": -1, "b*": 0, "C*": 1}, "sunlight_absorbed_by_an_opaque_piece_percent": 40, "daylight_through_a_10_nm_film_percent": 26, "width_of_hyperbolic_range_eV": 0.0, "absorption_of_a_small_sphere_in_water_um2_per_um3": {"400 to 700 nm": 18, "700 to 1350 nm": 6.0}, "mean_interband_ε2_from_800_to_2500_nm": 32}, "ground_state": {"method": "r²SCAN", "program": "dft", "energy_above_hull_meV_per_atom": 44, "magnetic_order": "none"}, "notes_on_the_results": {"notes": ["The free electrons' plasma energy is 4.27 eV (4.6 along a, 4.5 along b and 3.7 along c). The plasmon is given for light polarised along a, where the crystal conducts best. That polarisation's ε₁ first rises through zero at 2.01 eV, but with an ε₂ of 14 that is too damped to count as a plasmon. The lowest zero that is sharp, or has little loss, is the plasmon at 11.10 eV.", "For light polarised along a, the ε₂ of the transitions between bands is already over 1 at 0.3 eV, the lowest energy that is looked at, so no onset is given. A clear window, in which it stays under 1 just above the plasmon, is looked for only where the plasmon lies under 5 eV.", "At 633 nm, depending on the polarisation, it reflects 49% along a, 54% along b and 58% along c, a contrast of 9 points.", "The absorption of a small sphere of it in water has no strong, clear peak between 0.5 and 5 eV, but rises to 115 μm² per μm³ by 5 eV. The sphere's plasmon needs ε₁ near −3.5 and a small ε₂.", "From 0.58 eV to 0.82 eV, ε₁ is negative for one polarisation and positive for another, and that is the widest of several such stretches. But to count as hyperbolic it has to be larger in size than ε₂ in both, and no such range is 0.05 eV wide. Within that stretch it comes nearest at 0.70 eV, where ε is −48 + 52i along a, −14 + 35i along b and 4.4 + 47i along c."]}, "run_times": {"this_property": ["r²SCAN single point with independent-particle optics (8 atoms, 288 k-points, 144-point k-mesh for the optics, 126 bands, k·p interpolation between the k-points): 2.0 min on 4 vCPUs (AMD EPYC)."]}}